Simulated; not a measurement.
{"formula": "Ba3Pd8Ag", "space_group": "R3m", "property": "electric field gradients and quadrupole couplings", "method": {"name": "r²SCAN", "program": "our DFT code", "known_error": "In our tests on 74 crystals, 83 quadrupole couplings of various elements lay typically 10% from the measured ones, and within 25% four times in five, though small ones can be far off."}, "notes": ["The gradients are for atoms at rest. Vzz is the tensor's principal value of largest size. A coupling is the size of eQVzz/h, for the isotope's tabulated quadrupole moment Q (Stone, IAEA, INDC(NDS)-0833, 2021). A site's number counts its element's sites in the structure's order."], "caution": "Some of these results are doubtful; see the notes after them.", "structure": {"cell": {"a": 5.603, "c": 27.18}, "sites": [["Ba", "3a", 0, 0, 0], ["Ba", "3a", 0, 0, 0.1285], ["Ba", "3a", 0, 0, 0.5139], ["Pd", "3a", 0, 0, 0.3165], ["Pd", "3a", 0, 0, 0.8169], ["Pd", "9b", 0.1669, 0.8331, 0.3984], ["Pd", "9b", 0.1665, 0.8335, 0.9021], ["Ag", "3a", 0, 0, 0.6404]], "relaxed_in": "r²SCAN", "starting_structure": "a calculated one from the Alexandria database"}, "values": {"sites": {"Ba1": {"Vzz_1e21_V_per_m2": 9.96, "asymmetry": 0.0, "Vzz_axis": "along c", "isotope": "137Ba", "quadrupole_coupling_size_MHz": 56.8, "highest_NQR_line_MHz": 28.4}, "Ba2": {"Vzz_1e21_V_per_m2": 1.65, "asymmetry": 0.0, "Vzz_axis": "along c (towards a neighbouring Ba)", "isotope": "137Ba", "quadrupole_coupling_size_MHz": 9.43, "highest_NQR_line_MHz": 4.72}, "Ba3": {"Vzz_1e21_V_per_m2": -4.35, "asymmetry": 0.0, "Vzz_axis": "along c (towards a neighbouring Ag)", "isotope": "137Ba", "quadrupole_coupling_size_MHz": 24.8, "highest_NQR_line_MHz": 12.4}, "Pd1": {"Vzz_1e21_V_per_m2": -7.44, "asymmetry": 0.0, "isotope": "105Pd", "quadrupole_coupling_size_MHz": 119, "highest_NQR_line_MHz": 35.6}, "Pd2": {"Vzz_1e21_V_per_m2": -12.1, "asymmetry": 0.0, "isotope": "105Pd", "quadrupole_coupling_size_MHz": 193, "highest_NQR_line_MHz": 57.9}, "Pd3": {"Vzz_1e21_V_per_m2": -10.6, "asymmetry": 0.36, "isotope": "105Pd", "quadrupole_coupling_size_MHz": 169, "highest_NQR_line_MHz": 49.4}, "Pd4": {"Vzz_1e21_V_per_m2": -11.9, "asymmetry": 0.33, "isotope": "105Pd", "quadrupole_coupling_size_MHz": 189, "highest_NQR_line_MHz": 55.6}, "Ag": {"Vzz_1e21_V_per_m2": -2.95, "asymmetry": 0.0}}}, "ground_state": {"method": "r²SCAN", "program": "our DFT code", "energy_above_hull_meV_per_atom": 51, "magnetic_order": "none"}, "notes_on_the_results": {"notes": ["The gradient at Pd1, Pd2, Pd3 and Pd4 is what is left of large parts that cancel. In our repeats of gradients over 0.3 × 10²¹ V/m² that passed our other checks, our DFT code's and VASP's sizes differed by over a quarter at 3 of 36 sites of Pd and 12 of 55 of Pt.", "At Pd1, Pd2, Pd3, Pd4 and Ag, a coarser mesh of k-points may change the gradient by up to a quarter, or by 0.04 × 10²¹ V/m² where it is small."]}, "run_times": {"this_property": ["Our DFT code, r²SCAN single point with electric field gradients (12 atoms, 864 k-points): 47 s on 16 vCPUs (Intel Xeon).", "Our DFT code, r²SCAN single point with electric field gradients (12 atoms, 392 k-points): 86 s on 4 vCPUs (Intel Xeon).", "Together these used 18 vCPU-minutes."]}}